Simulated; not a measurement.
{"property": "core-level binding energies and their shifts (XPS)", "surface": "hydroxylated wurtzite ZnO(10-10), with 3.0 terminal OH, 3.0 bridging OH and 3.0 H₂O per nm²", "species": "What this step leaves on the surface.", "step": "First ligand exchange, on hydroxylated wurtzite ZnO(10-10), with 3.0 terminal OH, 3.0 bridging OH and 3.0 H₂O per nm²: AlCl₃ monomer binds at O–H and loses Cl as HCl", "equation": "O–H* + AlCl₃ → O–AlCl₂* + HCl", "notation": "A star marks what is bound to the surface. AlCl₃ arrives as a monomer. Such compounds can form dimers or chains, and the energies leave out what it takes to part those.", "molecules": ["AlCl₃, aluminium trichloride", "HCl, hydrogen chloride"], "structure_from": "r²SCAN+rVV10 in our DFT code relaxed it, after a search with a learned potential. In that functional the step's energy is -1.93 eV, where a negative one is downhill. That doesn't show that the step occurs, and the product may have lower forms.", "series": ["Core levels after a step on several surfaces: AlCl₃ monomer binds at X–H and loses Cl as HCl, changing the surface", "Core levels after a step on hydroxylated wurtzite ZnO(10-10), with 3.0 terminal OH, 3.0 bridging OH and 3.0 H₂O per nm²: MCl₃ binds at O–H and loses Cl as HCl, changing the central atom M", "Core levels after a step on hydroxylated wurtzite ZnO(10-10), with 3.0 terminal OH, 3.0 bridging OH and 3.0 H₂O per nm²: AlL₃ binds at O–H and loses L as HL, changing the ligand L"], "slab": "The slab was cut from the bulk crystal, with 4 bilayers, of which the lowest 2 are held. Water was partly split on it, at places that were sought with the learned potential PET-MAD and ranked in r²SCAN+rVV10. Its back has the same ending, which is held too. Here its cell has 80 O, 64 Zn, 31 H, Al and 2 Cl in all, on 1.34 nm², which makes 0.75 of the added species per nm².", "definition": "A binding energy is the energy that takes one electron out of that atom's core shell, with the other electrons relaxed and the nuclei held, as in the main line of an X-ray photoelectron spectrum (XPS). It counts from the clean face's vacuum level, with the substrate's own lines held where they are on the clean face, as spectra are aligned in practice. A measured spectrum counts from the sample's Fermi level, and so lies several eV lower, so it's the distances between the lines here, the substrate's included, that compare with one. A shift is this line less the other, so that a positive one is a higher binding energy. Its initial-state part is the change in the depth of the shell's Kohn–Sham level without a hole, and its final-state part is the rest, which is negative where the hole is better screened. Satellites, multiplets and vibrations are left out.", "method": "Plane-wave PAW DFT in VASP 6.6.1, in r²SCAN, HSE06 and PBEsol, all on that one structure, with a cutoff of 450 eV, real-space projectors, Gaussian smearing of 0.05 eV, the Γ point, and the Coulomb kernel cut off across the vacuum. The PAW files are O, Zn, H, Al_GW and Cl_GW. Each energy is the difference of two self-consistent total energies, with and without the hole (ΔSCF). The hole is spherical and has no spin, and the rest of the core is frozen. The runs have no spin. The electron leaves the slab. Our own classical correction turns the thin slab, with a hole in every cell, into a thick solid with one hole. It treats the hole as a charge in a layered dielectric (after Komsa and Pasquarello, Phys. Rev. Lett. 110, 095505, 2013), whose permittivity is the slab's own answer to a field in r²SCAN. With a hole the bands' fillings are held, with few or no empty bands, so VASP's warnings of too few bands and of their order are expected. The energy is minimised until a step gains under 3 meV, or for at most 16 steps (twice, if those still gain over 30), in PBEsol from the ground state's orbitals, and then in each other functional from the last one's. That aims at the state which grows out of the ground state, though where the hole pulls an empty level down, electrons can drift into it. Charges are Bader's, from critic2, and count the hole's own. They're only a rough guide to a shift, since a hole makes its atom's basin swell, and the border between two atoms of one element moves easily. So a species' gain of Bader electrons overstates what the hole draws from the slab, most of all where its atom is bonded to the surface. A bond here is a distance within about 0.4 Å of the sum of two covalent radii. For H that is 0.3 Å, so a line's fragment may be named without an H that bridges to the surface.", "scale": "The calculation gives only differences, so each functional is made to match one measured line of each element, which no shift depends on: Al 2p3/2 at 72.7 eV from the Fermi level in aluminium (as given by Preobrajenski et al., 2021), with HSE06 made to match r²SCAN on AlCl3 gas instead; Cl 2p3/2 at 207.39 eV in HCl gas (as given by Beach, 1985); O 1s at 539.9 eV in H2O gas (as given by Ozaki et al., 2016); Zn 2p3/2 at 1021.8 eV from the Fermi level in zinc (as given by the X-Ray Data Booklet), with HSE06 made to match r²SCAN on ZnMe2 gas instead. ", "known_errors": "Our lab check was on OH, water and small molecules on oxides, half of them on TiO₂. r²SCAN missed 14 measured shifts between two lines of one element in one sample by 0.30 eV on average, or 11% of their mean size (HSE06 by 0.31 eV and PBEsol by 0.29 eV), and by 1.1 at most, and had the right sign in 14 of the 14 of 0.2 eV or more. It missed 4 distances between lines of unlike elements by 0.34 eV on average, or 0.16% (HSE06 by 0.26 eV and PBEsol by 0.53 eV), and by 0.5 at most. That met our own marks. It had no case like this one, with such a species on this sort of substrate, so these values' errors may be larger. The scale of Al and Zn is set in a metallic crystal, and carries over to other materials less well. On such scales r²SCAN's binding energies of gases were off from measurements by -0.1 to +0.1 eV for Sn, -1.2 to -0.3 eV for Ti, -1.1 to -0.3 eV for Cr, +0.3 to +0.4 eV for Fe and +0.2 to +0.9 eV for Co (at most 0.3%), and no other element was tested. A distance between such a line and another element's has that error too, and shifts between like compounds should be surer. On the molecules by which we chose the PAW files, r²SCAN's shifts differed on average from those of all-electron PySCF, whose whole core relaxes, by 0.15 eV for Al (6%; 6 molecules; 0.09 eV in the final-state part alone), 0.09 eV for Cl (3%; 7 molecules; 0.03 eV in the final-state part alone), 0.03 eV for O (2%; 8 molecules; 0.05 eV in the final-state part alone) and 0.14 eV for Zn (6%; 3 molecules; 0.29 eV in the final-state part alone). In tests on a few insulators and semiconductors, a line moved by 0.03 eV on average and 0.16 at most with the holes twice as far apart, at the same coverage (21 holes, in PBEsol); by 0.03 eV on average and 0.10 at most with a thicker slab (9 holes, in PBEsol); by 0.01 eV on average and 0.08 at most with a finer k-mesh (15 holes, in PBEsol); by 0.03 eV on average and 0.13 at most with a cutoff of 600 eV and exact projectors (9 holes, in r²SCAN). Between our thin slabs of one compound, the distance of the substrate's own lines from each other varies by up to about 0.4 eV (0.7 in SrTiO₃). No shift of a surface species from a free molecule was checked against measurements, and such a one also has the error of the face's vacuum level. The lines are for this coverage, and include the field of the species in the other cells. In three PBEsol tests outside metals, a quarter of the coverage moved a line by 0.14 to 0.37 eV, or 14 to 27% of the species' change to the vacuum level. A line also depends on its structure: bonds 0.02 Å shorter moved one molecule's Hf 4f by 0.22 eV.", "doubts_on_the_structure": ["Each line's atom is described by its bonds in the structure that was used."], "substrate": {"about": "Its own lines are of a hole on one atom near the clean slab's middle, which is only 6 Å under its outermost atoms, moved by their initial-state shifts to the mean of that element's atoms there.", "binding_energy_eV": {"Zn 2p3/2": {"r²SCAN": 1025.69, "HSE06": 1025.85, "PBEsol": 1025.55}, "O 1s": {"r²SCAN": 534.95, "HSE06": 534.95, "PBEsol": 535.05}}, "electronic_permittivity_in_the_slab's_middle_in_r²SCAN": 4.3, "change_of_the_vacuum_level_from_the_clean_face's_in_r²SCAN_eV": 0.68}, "lines": [{"line": "Al 2p3/2", "atom": "Al1", "which_is": "Al in AlCl2, bonded to 2 Cl, and to 2 O of the surface", "atoms_like_it_with_itself": 1, "bond_lengths_ang": {"Cl": [2.14, 2.14], "surface O": [1.76, 1.79]}, "height_over_the_clean_face's_outermost_heavy_atom_ang": 0.2, "binding_energy_eV": {"r²SCAN": 79.22, "HSE06": 79.24, "PBEsol": 78.94}, "shifts": [{"from": "free AlCl3's Al bonded to 3 Cl", "eV": {"r²SCAN": -3.42, "HSE06": -3.4, "PBEsol": -3.47}, "initial-state_part_in_r²SCAN_eV": -2.22, "final-state_part_in_r²SCAN_eV": -1.2}], "in_r²SCAN": {"bader_charge_without_and_with_the_hole_e": [2.43, 2.75], "species'_gain_of_bader_electrons_with_the_hole": 0.33, "correction_for_the_hole's_images_already_included_eV": 2.82}}, {"line": "Cl 2p3/2", "atom": "Cl2", "which_is": "Cl in AlCl2, bonded to Al", "atoms_like_it_with_itself": 2, "bond_lengths_ang": {"Al": [2.14]}, "height_over_the_clean_face's_outermost_heavy_atom_ang": 1.2, "binding_energy_eV": {"r²SCAN": 203.63, "HSE06": 203.67, "PBEsol": 203.59}, "shifts": [{"from": "free AlCl3's Cl bonded to Al", "eV": {"r²SCAN": -2.8, "HSE06": -2.76, "PBEsol": -2.86}, "initial-state_part_in_r²SCAN_eV": -1.53, "final-state_part_in_r²SCAN_eV": -1.27}], "in_r²SCAN": {"bader_charge_without_and_with_the_hole_e": [-0.8, 0.01], "species'_gain_of_bader_electrons_with_the_hole": 0.16, "range_of_the_like_atoms'_initial-state_shifts_from_this_one_eV": [0.0, 0.22], "correction_for_the_hole's_images_already_included_eV": 2.92}}, {"line": "O 1s", "atom": "O3", "which_is": "surface O bonded to H and Zn, and to Al of the species", "atoms_like_it_with_itself": 1, "bond_lengths_ang": {"H": [1.01], "Zn": [1.99], "species Al": [1.76]}, "hydrogen_bonds": ["donated to O, 1.61 Å from the H"], "height_over_the_clean_face's_outermost_heavy_atom_ang": 0.1, "binding_energy_eV": {"r²SCAN": 536.33, "HSE06": 536.35, "PBEsol": 536.26}, "shifts": [{"from": "the substrate's own line", "eV": {"r²SCAN": 1.37, "HSE06": 1.4, "PBEsol": 1.22}, "initial-state_part_in_r²SCAN_eV": 0.02, "final-state_part_in_r²SCAN_eV": 1.35}], "in_r²SCAN": {"bader_charge_without_and_with_the_hole_e": [-1.47, -0.88], "correction_for_the_hole's_images_already_included_eV": 2.77}}, {"line": "O 1s", "atom": "O4", "which_is": "surface O bonded to 3 Zn, and to Al of the species", "atoms_like_it_with_itself": 1, "bond_lengths_ang": {"Zn": [1.99, 2.02, 2.03], "species Al": [1.79]}, "height_over_the_clean_face's_outermost_heavy_atom_ang": -1.5, "binding_energy_eV": {"r²SCAN": 535.95, "HSE06": 535.99, "PBEsol": 535.95}, "shifts": [{"from": "the substrate's own line", "eV": {"r²SCAN": 0.99, "HSE06": 1.04, "PBEsol": 0.91}, "initial-state_part_in_r²SCAN_eV": 0.58, "final-state_part_in_r²SCAN_eV": 0.41}], "in_r²SCAN": {"bader_charge_without_and_with_the_hole_e": [-1.43, -0.88], "correction_for_the_hole's_images_already_included_eV": 2.64}}], "agreement_of_the_functionals": {"shifts_whose_sign_they_agree_on": 4, "shifts_whose_sign_they_disagree_on": 0, "their_mean_span": "0.12 eV, or 6% of the shifts' mean size"}, "clean_face's_top_atoms'_binding_energies_in_r²SCAN_eV": ["O bonded to H and Zn, 0.0 Å deep: 536.17", "O bonded to 2 H and Zn, 0.0 Å deep: 537.30", "O bonded to H and 3 Zn, 1.6 Å deep: 536.60", "O bonded to 3 Zn, 1.6 Å deep: 534.72", "O bonded to 4 Zn, 2.6 Å deep: 534.95"], "structure": {"about": "In Å, with z along the outward normal. The atoms with lines are numbered, and the rest of the species and the slab's nearest atoms follow.", "cell_ang": [[12.903, 0.0, 0.0], [0.0, 10.392, 0.0], [0.0, 0.0, 25.0]], "atoms": ["Al1 0.00 0.00 0.00", "Cl2 -1.61 -0.99 1.00", "O3 -0.30 1.73 -0.10", "O4 0.08 -0.54 -1.71", "Cl 1.82 -0.59 0.96", "H -1.30 1.85 0.04", "Zn 0.07 -2.53 -1.83", "Zn 0.05 2.78 -1.76", "Zn 1.67 0.16 -2.74", "Zn -1.50 0.17 -2.77", "O -2.88 1.74 -0.20", "H 3.40 -0.01 -1.02", "H -3.10 -0.02 -0.98", "H 3.20 1.66 0.55", "H -1.14 -3.65 0.00", "O -1.53 2.12 -2.80", "H 3.08 -3.40 0.55", "H -3.36 -3.55 0.55", "O 1.70 -3.06 -2.74", "O -1.55 -3.06 -2.80", "O 3.77 1.65 -0.22", "O 3.34 -0.51 -1.87", "O -3.14 -0.52 -1.83", "H -3.47 1.89 0.54", "O 1.68 2.12 -2.70", "O -2.86 -3.74 -0.25", "O -0.16 -3.67 -0.21", "O 1.69 -0.47 -4.58", "O -1.51 -0.47 -4.60"]}, "run_times": ["the ground state of a slab in VASP, in PBEsol and then r²SCAN and then HSE06, with its answer to a field (178 atoms): 6,009 s on 16 vCPUs (AMD EPYC).", "a core hole of a slab in VASP, in PBEsol and then r²SCAN and then HSE06, 4 runs (178 atoms): 3,085 to 3,509 s each on 16 vCPUs (AMD EPYC, Intel Xeon)."]}